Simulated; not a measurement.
{"material": "amorphous Al₈₀Zr₂₀ oxynitride with 16% N", "family": "silicate glasses and oxynitrides", "design": {"base": "Al", "second": "Zr", "second_percent": 20, "third": null, "third_percent": 0, "fourth": null, "fourth_percent": 0, "nitrogen": 16}, "nominal_atomic_percent": {"Al": 32.24, "N": 9.55, "O": 50.15, "Zr": 8.06}, "method": "The learned potential PET-MAD-S 1.6 cooled 6 melts of about 99 atoms (starting temperature 3600 to 4100 K) at 79 to 91 K/ps, with its pressure corrected to DFT's, to 45% of their starting temperature, and then to 300 K in a few ps. r²SCAN+rVV10 then relaxed each glass's atoms and volume at 0 K. Springs kept the hot anions from pairing. So fast a quench leaves more disorder than a real glass has, and the composition may really crystallise or unmix. VASP then calculated the cells in r²SCAN+rVV10 at one k-point, without spin. A cell counts as relaxed if no force is over 0.15 eV/Å. A learned potential proposes how the ions follow a strain or a field, and directions in which it slides are pinned. That can leave one cell's modulus a fifth too high. The moduli are Voigt's averages, an upper bound. Neighbours are counted within 1.32 times the cation's usual distance to its three nearest anions, and their means are over the cations. The mean bond length averages each kind of bond's median. The formation energy is from the elements' crystals and molecules, whose runs had their own cutoff and k-meshes, with no correction. The electrons' responses are plain r²SCAN's. The spectrum is of independent electrons on a finer mesh, with the empty bands raised by HSE06's shift. Tauc's line is fitted where α is 30,000 to 200,000 per cm, and no gap is given where it ends well below the cells' lowest transitions. The index is at 633 nm, from ε∞ in a finite field, with that spectrum's dispersion.", "check_against_measurements": {"summary": "Against measurements on dense films and bulk glasses of oxides and oxynitrides, this method's mean error, and its root-mean-square error in a change, were: density 1% low and 5% (45 cases); Young's modulus 18% low and 21% (29 cases); index 1% high and 3% (34 cases); dielectric constant κ 3% low and 37% (76 cases); Tauc gap 13% low and 23% (31 cases, and 1 with no value). Over amorphous materials of all sorts, they were 1% high and 2% for 50 bond lengths, and 1% high and 13% for 53 coordination numbers. No formation energy or thermal conductivity was compared.", "properties": {"density": {"bar": "met", "least_change_taken_as_resolved": "12%"}, "Young's modulus": {"bar": "missed, with an error in a change of 21% (23% among films), against a bar of 11% and 64% for predicting no change", "least_change_taken_as_resolved": "26%"}, "refractive index": {"bar": "missed, with an error in a change of 4.1% among films, against a bar of 3.5% and 19% for predicting no change", "least_change_taken_as_resolved": "7%"}, "dielectric constant κ": {"bar": "missed, with an error in a change of 37% (45% among films), against a bar of 15% and 90% for predicting no change", "least_change_taken_as_resolved": "57%"}, "Tauc gap": {"bar": "missed, with an error in a change of 23%, against a bar of 9% and 39% for predicting no change", "least_change_taken_as_resolved": "26%"}, "mean bond length": {"bar": "missed, with an error in a change of 2.7% among films, against a bar of 2% and 22% for predicting no change", "least_change_taken_as_resolved": "4%"}, "mean coordination number": {"bar": "missed, with an error in a change of 13% (15% among films), against a bar of 10% and 69% for predicting no change", "least_change_taken_as_resolved": "17%"}}}, "density_g_per_cm3": {"mean": 3.689, "standard_error": 0.055, "cells": 6}, "youngs_modulus_gpa": {"mean": 153.961, "standard_error": 7.022, "cells": 6}, "refractive_index": {"mean": 1.878, "standard_error": 0.018, "cells": 4}, "static_dielectric_constant": {"mean": 11.735, "standard_error": 0.948, "cells": 4}, "tauc_gap_ev": {"mean": 4.426, "standard_error": 0.298, "cells": 4}, "mean_coordination": {"mean": 4.774, "standard_error": 0.037, "cells": 6}, "mean_bond_length_angstrom": {"mean": 1.902, "standard_error": 0.005, "cells": 6}, "formation_energy_ev_per_atom": {"mean": -2.965, "standard_error": 0.007, "cells": 6}, "reuss_lower_bound_on_youngs_modulus_gpa": 140.886, "neighbours": {"Al": {"N": {"number": 0.843, "median_distance_angstrom": 1.871}, "O": {"number": 3.607, "median_distance_angstrom": 1.81}}, "N": {"Al": {"number": 2.825, "median_distance_angstrom": 1.871}, "Zr": {"number": 0.982, "median_distance_angstrom": 2.151}}, "O": {"Al": {"number": 2.32, "median_distance_angstrom": 1.81}, "Zr": {"number": 0.791, "median_distance_angstrom": 2.134}}, "Zr": {"N": {"number": 1.167, "median_distance_angstrom": 2.151}, "O": {"number": 4.896, "median_distance_angstrom": 2.134}}}, "spectrum": {"note": "Near and below the gap it includes the defect states that so fast a quench leaves.", "photon_energy_ev": [3.4, 3.9, 4.4, 4.9, 5.4, 5.9, 6.4, 6.9, 7.4], "epsilon_2": [0.0, 0.0, 0.058, 0.235, 0.525, 1.003, 1.472, 2.085, 2.456]}, "notes_on_the_results": {"remarks": ["HSE06's highest filled and lowest empty levels at Γ, which may be a defect's, lie 4.54, 4.33, 4.38, 4.25 eV apart in the cells. It puts the six levels on each side of the gap 1.02 eV further apart, on average, than r²SCAN does.", "Tauc's line is fitted to the cells' mean r²SCAN spectrum of independent electrons, raised by that much, where α is 30,000 to 200,000 cm⁻¹. α first reaches 10,000 cm⁻¹ at 4.65 eV and 100,000 cm⁻¹ at 5.75 eV.", "The cells' own indices are 1.917, 1.876, 1.830, 1.886, and those cells' mean density is 3.680 g/cm³."]}, "run_times": ["melt and quench on the learned potential PET-MAD-S 1.6 (with VASP's single points, to correct its pressure), 6 runs (97 to 104 atoms): 5,369 to 9,700 s each on 4 vCPUs (AMD EPYC).", "r²SCAN+rVV10 relaxation in VASP, 6 runs (97 to 104 atoms): 188 to 534 s each on 16 vCPUs (AMD EPYC, Intel Xeon).", "r²SCAN response to a field in VASP, 4 runs (97 to 104 atoms): 565 to 1,370 s each on 16 vCPUs (AMD EPYC, Intel Xeon).", "r²SCAN+rVV10 force constants in VASP, 4 runs (97 to 104 atoms): 354 to 523 s each on 16 vCPUs (Intel Xeon).", "r²SCAN+rVV10 elastic constants in VASP, 6 runs (97 to 104 atoms): 629 to 1,268 s each on 16 vCPUs (AMD EPYC, Intel Xeon).", "HSE06 levels in VASP, 4 runs (97 to 104 atoms): 58 to 96 s each on 16 vCPUs (AMD EPYC, Intel Xeon).", "r²SCAN optical spectrum in VASP, 4 runs (97 to 104 atoms): 327 to 998 s each on 16 vCPUs (AMD EPYC, Intel Xeon)."]}